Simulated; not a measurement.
{"formula": "Ni3Pt2Cu3", "space_group": "Pmmm", "property": "magnetocrystalline anisotropy and orbital moments", "method": {"name": "r²SCAN with spin–orbit coupling, in the projected form, by second variation, summed by tetrahedra", "program": "dft", "known_error": "On 20 ferromagnetic metals in our tests, given their measured structures and orders, it had the measured easy direction for 16 and the anisotropy constant within a factor of two for 10, but another order can reverse its sign. r²SCAN has no unique form for spins that can tilt. On 60 random magnets with small cells, in the DFT code but with smearing, older PAW data and coarser k-meshes, the spin–orbit part in its multicollinear form, which we trust less, differed from the projected form's by a median of 21%, and had the other sign for 6. In the projected form, second variation came within 10% of self-consistent runs for 56 of the 58 of those that had both."}, "notes": ["The anisotropy field is 2K/M, the magnetic hardness is √(K/μ₀M²), and the bound on the energy product is for a coercivity as large as that field.", "With so heavy an element, second variation can be a third off a self-consistent result.", "The anisotropy is for 0 K, and includes the dipolar energy. We haven't tested the orbital moments against measurements.", "An element's sites are numbered as they come in the structure.", "The remaining notes are on the crystal's structure and ground state.", "r²SCAN can give a metal moments that are too large, or that the real one lacks, and can choose the wrong order."], "structure": {"cell": {"a": 3.66, "b": 3.632, "c": 7.336}, "sites": [["Ni", "1a", 0, 0, 0], ["Ni", "1c", 0, 0, 0.5], ["Ni", "1f", 0.5, 0.5, 0], ["Pt", "2s", 0.5, 0, 0.2475], ["Cu", "1h", 0.5, 0.5, 0.5], ["Cu", "2r", 0, 0.5, 0.2505]], "relaxed_in": "r²SCAN", "starting_structure": "a calculated one from the Alexandria database"}, "values": {"anisotropy_constant_MJ_per_m3": 0.83, "anisotropy_energy_meV_per_magnetic_atom": 0.17, "easy_axis": "c", "hard_axis": "b", "direction_is_clear_of_the_k_point_error": true, "anisotropy_field_T": 6.3, "magnetic_hardness_parameter": 3.1, "bound_on_the_energy_product_kJ_per_m3": 22, "spin_magnetisation_T": 0.33, "orbital_moments_μB": {"spins along c": {"Ni1": 0.031, "Ni2": 0.056, "Ni3": 0.033, "Pt": 0.065, "Cu1": 0.001}, "spins along a": {"Ni1": 0.042, "Ni2": 0.055, "Ni3": 0.007, "Pt": 0.072, "Cu1": -0.009}}}, "ground_state": {"method": "r²SCAN", "program": "dft", "energy_above_hull_meV_per_atom": 51, "magnetic_order": "ferromagnetic"}, "notes_on_the_results": {"notes": ["Spin–orbit coupling is added to the collinear state by second variation. In r²SCAN the spin moments within atomic spheres are Ni1 0.80, Ni2 0.64, Ni3 0.94, Pt 0.19, Cu1 0.07, Cu2 0.05 μB.", "The easiest direction is c. Spins along a cost 0.169 meV per magnetic atom more, and along b, the hardest, 0.670. The barrier between the first two is K = 0.83 MJ/m³, to within about 0.15 from the k-points and how they are summed.", "In meV per magnetic atom, the energy along a less that along c is made of +0.110 from spin–orbit coupling in second variation with smearing, +0.062 from removing the smearing and −0.004 from the dipolar fields between the atoms (without a sample's shape). Half the change in each element's spin–orbit energy is Ni −0.072, Pt +0.199, Cu −0.011. That splits what two elements cause together equally between them, and would add up to the first part if second order were exact. The shares leave out what removing the smearing adds, so they are at best a rough guide to which element causes the anisotropy.", "Orbital moments are means over a site's atoms, projected on orthogonalised (Löwdin) atomic orbitals, in second variation, and positive where parallel to the atom's spin.", "The dipolar part is summed over the spin density of the run without spin–orbit coupling. It leaves out each atom's field on itself, taking an atom to be all the points that lie nearest to it. With touching spheres as the atoms, it would be −0.003 meV per magnetic atom, in place of −0.004.", "In its projected form, r²SCAN sees the spin density only along the direction that is being tested, so a tilt of the spins away from that direction has no exchange field.", "The finest k-mesh has 13,230 points. The directions' energies are summed on it by tetrahedra, which have no smearing but converge more slowly with the k-mesh. The density, the spin and orbital moments and the elements' shares have a Gaussian smearing of 0.1 eV. The PAW data and the cutoff, of 627 eV, are the defaults of the DFT code."]}, "run_times": {"this_property": ["r²SCAN single point (8 atoms, 490 k-points, spin-polarised): 79 s on 4 vCPUs (Intel Xeon).", "NumPy and SciPy, dipolar sum over the spin density: 6 s on 4 vCPUs (Intel Xeon).", "r²SCAN single point with force-theorem magnetic anisotropy, continued from the converged state, 2 runs (8 atoms, 490 k-points, spin-polarised): 13 min (3,920-point k-mesh for the non-self-consistent bands) and 27 min (13,230-point k-mesh for the non-self-consistent bands) on 4 vCPUs (Intel Xeon).", "Together these used 2.7 vCPU-hours."]}}